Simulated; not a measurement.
{"formula": "Mn5SnO8", "space_group": "C2", "property": "Mössbauer parameters", "of": {"nucleus": "119Sn"}, "method": {"name": "r²SCAN", "program": "dft", "known_error": "In our tests its isomer shifts missed 27 measured ones by 0.12 mm/s on average, and its splittings were typically a quarter off, and too large for tin(II)."}, "notes": ["The parameters are for atoms at rest. Velocities are for the γ ray of 23.87 keV. They are calculated without the U, on the structure and in the magnetic order that r²SCAN+U gave. The splitting has the sign of eQVzz, for the excited level's tabulated quadrupole moment Q of −132 mb (Stone, IAEA, INDC(NDS)-0833, 2021).", "The hyperfine field rests on the calculated magnetic order, leaves out its orbital and dipolar parts, and isn't given as a value. At Sb in Pd₂MnSb it was 15% too large (Phys. Rev. C 13, OSTI 7362589).", "The isomer shift is against CaSnO₃ or SnO₂, from the density at the nucleus by a straight line that is fitted to the measured shifts of 27 sites. How well it ranks similar crystals hasn't been tested.", "Spin–orbit coupling is left out, which can move the gradients at and beside Sn. In our tests it moved some heavy elements' by next to nothing, and Bi's in Bi₂Se₃ by over half.", "The gradients are those of the magnetic state, whose order, uneven filling of the orbitals or slight distortion can give a site a gradient or an asymmetry that the structure's symmetry forbids.", "The remaining notes are on the crystal's structure and ground state.", "In our tests on oxides, the gap in r²SCAN with a U missed measured ones by 0.5 eV on average, and was about as often too wide as too narrow.", "r²SCAN+U can choose the wrong magnetic order, or give one to a crystal that really has none."], "caution": "Some of these results are doubtful; see the notes after them.", "structure": {"cell": {"a": 8.49, "b": 8.601, "c": 6.148, "beta": 132.31}, "sites": [["Mn", "2a", 0, 0, 0], ["Mn", "4c", 0.006, 0.3819, 0.7483], ["Mn", "4c", 0.2412, 0.1397, 0.7362], ["Sn", "2b", 0, 0.7748, 0.5], ["O", "4c", 0.0233, 0.1358, 0.7513], ["O", "4c", 0.0235, 0.6337, 0.2652], ["O", "4c", 0.2402, 0.4064, 0.2339], ["O", "4c", 0.2398, 0.3595, 0.7238]], "relaxed_in": "r²SCAN+U (U = 1.7 eV on Mn)", "starting_structure": "a calculated one from the Materials Project"}, "values": {"sites": {"Sn": {"isomer_shift_mm_per_s": 0.77, "quadrupole_splitting_mm_per_s": 0.1, "Vzz_1e21_V_per_m2": -1.2, "asymmetry": 0.56, "Vzz_axis": "along b", "contact_hyperfine_field_T": null}}}, "ground_state": {"method": "r²SCAN+U", "program": "dft", "energy_above_hull_meV_per_atom": 81, "magnetic_order": "antiferromagnetic"}, "notes_on_the_results": {"notes": ["At Sn the calculation gives a contact hyperfine field of zero.", "By Löwdin's projections, Sn's valence shell holds 0.96 s and 1.48 p electrons, of which the p orbital along the axis of Vzz holds 0.49 electrons, and the two across it 0.50 each on average. These counts move charge from anions to cations, so they compare only between sites with like neighbours, and to about 0.03 electron. In our tests an imbalance of under 0.2 electron followed the gradient poorly. In a few test crystals an s electron was worth about +3.6 mm/s of shift, and a p electron −0.4.", "By the DFT code in r²SCAN the crystal is a metal, with moments of up to 4.05 μB, so these values are of another state than the DFT code's in r²SCAN+U.", "The remaining notes are on the crystal's structure and ground state.", "Another structure of this formula, one built by analogy in space group R-3m, lies 45 meV per atom below the crystal.", "The electrons with a U may settle in several states, and this is the lowest that a search found in this cell."]}, "run_times": {"this_property": ["r²SCAN single point, 3 runs (28 atoms, spin-polarised): from 28 s (32 k-points) to 2.6 min (256 k-points) on 16 vCPUs (AMD EPYC), summing to 5.4 min.", "r²SCAN single point with electric field gradients, 2 runs (28 atoms, spin-polarised): 1.7 min (150 k-points) and 2.6 min (294 k-points) on 16 vCPUs (AMD EPYC).", "Together these used 2.6 vCPU-hours."]}}